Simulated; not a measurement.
{"formula": "HfTaN", "space_group": "P4/nmm", "property": "relaxed structure and formation energy", "method": {"name": "r²SCAN", "program": "dft", "known_error": "On compounds other than oxides and halides in our tests, it missed measured formation enthalpies by 0.06 eV per atom and volumes by 1.6% on average. Its competing phases and elements may have used any of our builds. Put on one zero, their energies agreed within 0.13 meV per atom in nine of ten, but about one magnetic run in fifty ended in another state."}, "notes": ["A learned potential took the relaxation's first steps, and DFT finished it. No distortion of lower symmetry was looked for, except any that an order of spins or orbitals brings, so the crystal may be unstable against one.", "The values with spin–orbit coupling rest on a further run, with no atom moved. All the others leave it out.", "The hull is built from a list of measured and predicted phases of these elements, in the same method. Most of those were relaxed by a learned potential and then loosely by DFT, which in a few left the potential's cell as it was.", "In our tests the cohesive energies of 22 transition metals missed by 0.4 eV per atom on average, and a compound carries its elements' errors in proportion.", "The states at the Fermi level are averaged over about 0.1 eV.", "The formation energy is relative to hcp Hf, bcc Ta and N₂ molecules.", "Our list of phases has no other structure of this formula, so none was compared."], "structure": {"origin_choice": 2, "cell": {"a": 3.303, "c": 7.74}, "sites": [["Hf", "2c", 0.25, 0.25, 0.1488], ["Ta", "2c", 0.25, 0.25, 0.5876], ["N", "2c", 0.25, 0.25, 0.8664]], "relaxed_in": "r²SCAN", "before_relaxation": {"source": "a calculated one, made by putting other elements into a structure from the Materials Project or the Crystallography Open Database and relaxing it with the learned potential PET-OMat", "space_group": "P4/nmm", "origin_choice": 2, "cell": {"a": 3.299, "c": 7.823}, "sites": [["Hf", "2c", 0.25, 0.25, 0.1441], ["Ta", "2c", 0.25, 0.25, 0.5897], ["N", "2c", 0.25, 0.25, 0.8646]]}}, "values": {"formation_energy_eV_per_atom": -1.234, "energy_above_hull_meV_per_atom": 48, "cohesive_energy_eV_per_atom": 7.6, "band_gap_eV": 0.0, "states_at_fermi_level_per_eV_per_atom": 0.44, "unenhanced_sommerfeld_coefficient_mJ_per_K2_per_mol_of_atoms": 1.05, "density_g_per_cm3": 14.69, "volume_Å3_per_atom": 14.07, "magnetic_order": "none", "formation_energy_with_spin_orbit_eV_per_atom": -1.233, "band_gap_with_spin_orbit_eV": 0.0, "states_at_fermi_level_with_spin_orbit_per_eV_per_atom": 0.45, "dimensions_of_bonding": 3, "is_polar": false, "nearest_neighbours_Å": {"Ta–N": 2.16, "Hf–N": 2.19}, "neighbours": {"Hf": "5 N (1 at 2.19 and 4 at 2.34 Å), 5 Ta (4 at 3.10 and 1 at 3.40 Å) and 8 Hf (4 at 3.28 and 4 at 3.30 Å)", "Ta": "1 N at 2.16 Å, 8 Ta (4 at 2.70 and 4 at 3.30 Å) and 5 Hf (4 at 3.10 and 1 at 3.40 Å)", "N": "1 Ta at 2.16 Å and 5 Hf (1 at 2.19 and 4 at 2.34 Å) [NTaHf₅ octahedron]"}, "lowest_mixture_of_other_formulas": [{"formula": "HfN", "space_group": "P6_3/mmc", "share_of_atoms": 0.667, "formation_energy_eV_per_atom": -1.918, "structure_is_from": "OQMD"}, {"formula": "Ta", "space_group": "P-42_1m", "share_of_atoms": 0.333, "formation_energy_eV_per_atom": -0.01, "lies_below_the_elements_reference": true, "structure_is_from": "the Materials Project"}], "energy_above_that_mixture_meV_per_atom": 48}, "notes_on_the_results": {"notes": ["Through its 5 N, Hf shares edges with 8 Hf, and corners with 4 Hf (Hf–N–Hf 174°). That count leaves out Ta.", "The HfN in the mixture lies 39 meV per atom below a measured form, which is in space group Fm-3m (COD 1539063).", "No lower state came from starting with parallel or opposed spins. The first, coarse run had moments, which died in the relaxation."]}, "run_times": {"relaxation_and_ground_state": ["The learned potential PET-MAD, first guess at the structure, which DFT may not use (6 atoms): 16 s on 4 vCPUs (Intel Xeon).", "r²SCAN single point, 12 runs: from 5 s (6 atoms, 384 k-points, spin-polarised, light settings) to 29 s (12 atoms, 192 k-points, spin-polarised, light settings) on 4 vCPUs, summing to 2.7 min.", "r²SCAN relaxation, 2 runs (6 atoms, 432 k-points, spin-polarised, 8 steps): 16 to 45 s each on 4 vCPUs.", "r²SCAN single point with band energies (6 atoms, 576 k-points, bands at 228 k-points): 7 s on 4 vCPUs (AMD EPYC 9R45).", "r²SCAN single point with density of states (6 atoms, 216 k-points, 1,728-point k-mesh for the density of states): 14 s on 4 vCPUs (Intel Xeon Platinum 8488C).", "r²SCAN+SOC single point with density of states (6 atoms, 216 k-points, 1,728-point k-mesh for the density of states): 13 s on 16 vCPUs (Intel Xeon).", "Together these used 21 vCPU-minutes."]}}